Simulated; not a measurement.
{"formula": "PtSn5", "space_group": "I4/mcm", "property": "relaxed structure and formation energy", "method": {"name": "r²SCAN", "program": "our DFT code", "known_error": "On alloys and other crystals with few anions or none in our tests, it missed measured formation enthalpies by 0.05 eV per atom and volumes by 1.5% on average. Its competing phases and elements may have used any of our builds. Put on one zero, their energies agreed within 0.13 meV per atom in nine of ten, but about one magnetic run in fifty ended in another state."}, "notes": ["The values with spin–orbit coupling rest on a further run, with no atom moved. All the others leave it out. In our tests on six compounds, our DFT code and VASP differed by 0.01 eV per atom on average in the coupling's effect on the formation energy.", "The hull is built from a list of measured and predicted phases of these elements, in the same method. Most of those were relaxed by a learned potential and then loosely by DFT, which in a few left the potential's cell as it was.", "In our tests the cohesive energies of 22 transition metals missed by 0.4 eV per atom on average, and a compound carries its elements' errors in proportion.", "The states at the Fermi level are averaged over about 0.1 eV.", "A label such as Sn1 counts that element's sites, in the structure's order.", "The formation energy is relative to fcc Pt and grey Sn.", "Our list of phases has no other structure of this formula, so none was compared.", "r²SCAN puts grey tin, the reference for Sn, about 0.1 eV per atom too far below white tin, the metal (against the real difference in Mehl et al., arXiv:2010.07168). So a metal's formation energy can be about 0.1 eV too high for each Sn atom, as our fit to measured intermetallics also finds, with a wide scatter. That changes its energy above the hull only where elemental Sn is a competing phase."], "structure": {"cell": {"a": 6.507, "c": 14.497}, "sites": [["Pt", "4a", 0, 0, 0.25], ["Sn", "4c", 0, 0, 0], ["Sn", "16l", 0.1632, 0.6632, 0.1504]], "relaxed_in": "r²SCAN", "before_relaxation": {"source": "a calculated one from the Alexandria database", "space_group": "C2/m", "cell": {"a": 9.392, "b": 9.389, "c": 8.317, "beta": 121.73}, "sites": [["Pt", "4g", 0, 0.2492, 0], ["Sn", "4f", 0.25, 0.25, 0.5], ["Sn", "4i", 0.0094, 0, 0.2046], ["Sn", "4i", 0.315, 0, 0.799], ["Sn", "8j", 0.153, 0.3393, 0.8]]}}, "values": {"formation_energy_eV_per_atom": -0.046, "energy_above_hull_meV_per_atom": 174, "cohesive_energy_eV_per_atom": 3.71, "band_gap_eV": 0.0, "states_at_fermi_level_per_eV_per_atom": 0.51, "unenhanced_sommerfeld_coefficient_mJ_per_K2_per_mol_of_atoms": 1.21, "density_g_per_cm3": 8.53, "volume_Å3_per_atom": 25.58, "magnetic_order": "none", "formation_energy_with_spin_orbit_eV_per_atom": -0.03, "band_gap_with_spin_orbit_eV": 0.0, "states_at_fermi_level_with_spin_orbit_per_eV_per_atom": 0.5, "dimensions_of_bonding": 3, "is_polar": false, "nearest_neighbours_Å": {"Pt–Sn": 2.83, "Sn–Sn": 3.0}, "neighbours": {"Pt": "8 Sn at 2.83 Å [square antiprism]", "Sn1": "8 Sn at 3.27 Å", "Sn2": "2 Pt at 2.83 Å and 8 Sn at 3.00 to 3.44 Å"}, "lowest_mixture_of_other_formulas": [{"formula": "PtSn2", "space_group": "Fm-3m", "share_of_atoms": 0.5, "formation_energy_eV_per_atom": -0.438, "structure_is_from": "the Materials Project"}, {"formula": "Sn", "share_of_atoms": 0.5}], "energy_above_that_mixture_meV_per_atom": 174}, "notes_on_the_results": {"notes": ["DFT reaches this structure both by itself and after a learned potential has taken the relaxation's first steps. No distortion of lower symmetry was looked for, except any that an order of spins or orbitals brings, so the crystal may be unstable against one.", "The crystal's relaxation began in space group C2/m with 12 atoms in the primitive cell, and ended within 0.03 Å of the higher symmetry of space group I4/mcm.", "No moments survive from a start with parallel spins."]}, "run_times": {"relaxation_and_ground_state": ["The learned potential PET-MAD, first guess at the structure, which DFT may not use (12 atoms): 13 s on 4 vCPUs (AMD EPYC).", "Our DFT code, r²SCAN single point, 3 runs (12 atoms): from 17 s (32 k-points, spin-polarised) to 27 s (128 k-points, light settings) on 4 vCPUs (Intel Xeon), summing to 61 s.", "Our DFT code, r²SCAN single point (12 atoms, 128 k-points, spin-polarised, light settings): 8 s on 16 vCPUs (AMD EPYC).", "Our DFT code, r²SCAN relaxation, 5 runs (12 atoms): from 16 s (128 k-points, 10 steps) to 46 s (128 k-points, 9 steps) on 16 vCPUs, summing to 2.3 min.", "Our DFT code, r²SCAN single point with band energies (12 atoms, 147 k-points, bands at 236 k-points): 14 s on 16 vCPUs (AMD EPYC).", "Our DFT code, r²SCAN single point with density of states (12 atoms, 64 k-points, 512-point k-mesh for the density of states): 44 s on 16 vCPUs (Intel Xeon).", "Our DFT code, r²SCAN+SOC single point with density of states (12 atoms, 64 k-points, 512-point k-mesh for the density of states): 89 s on 16 vCPUs (Intel Xeon).", "Together these used 83 vCPU-minutes."]}}